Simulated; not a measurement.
{"formula": "Mn9Co7", "space_group": "Pm-3m", "property": "magnetic moments under pressure", "method": {"name": "r²SCAN, from cells of slightly less and more volume with the shape and atoms relaxed, at 0 K", "program": "dft", "known_error": "In our tests of r²SCAN on three strongly magnetic metals, the net moment's fall with pressure was within 12% of the measured one in two of them, but three times too small in YFe₂, and in 29 crystals whose d ln m/d ln V was 1 or more, another meta-GGA found no magnetic order in half, and typically differed by a factor of two in the rest."}, "notes": ["r²SCAN can give V, Cr or Mn moments that are too large, or that the real metal lacks, and may then make it far too soft. In one test, on ten metals in which a third or more of the atoms were of those elements and had at least 1 μB, three bulk moduli were 24 to 43% below the measured ones, and the rest within 18%.", "The remaining notes are on the crystal's structure and ground state.", "r²SCAN puts the magnetic metals Cr, Fe and Co too low in energy beside many of their compounds, so one that has been made can seem unstable, most of all where that element is among its competing phases.", "r²SCAN can give a metal moments that are too large, or that the real one lacks, and can choose the wrong order.", "r²SCAN's large moments on Mn made several metals' volumes over 5% too large in our tests."], "values": {"log_moment_slope_with_log_volume": 0.51, "hydrostatic_bulk_modulus_GPa": 170}, "structure": {"cell": {"a": 5.742}, "sites": [["Mn", "1a", 0, 0, 0], ["Mn", "8g", 0.2543, 0.2543, 0.2543], ["Co", "1b", 0.5, 0.5, 0.5], ["Co", "3c", 0, 0.5, 0.5], ["Co", "3d", 0.5, 0, 0]], "relaxed_in": "r²SCAN", "starting_structure": "a guess, made by putting other elements into another crystal's structure, and relaxing or resizing it with learned potentials"}, "ground_state": {"method": "r²SCAN", "program": "dft", "energy_above_hull_meV_per_atom": 56, "magnetic_order": "ferrimagnetic"}, "notes_on_the_results": {"notes": ["With 2% less and more volume (steps of 0.02 in ln V), and the shape and atoms relaxed, in the same magnetic order, the pressure changes by +3.55 and −3.24 GPa, which is a bulk modulus of 170 GPa.", "The integral of the spin density's size, which is 2.53 μB per atom, changes by −1.04% when squeezed and by +0.99% when stretched, so d ln m/d ln V is 0.51. The net moment changes by −0.021 and +0.027 μB per formula unit."]}, "run_times": {"this_property": ["r²SCAN relaxation in a fixed cell, 3 runs (16 atoms, 500 k-points, spin-polarised): from 19 s (1 step) to 28 s (3 steps) on 16 vCPUs (AMD EPYC), summing to 70 s."]}}